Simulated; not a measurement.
{"material": "amorphous Ge₂₂As₁₁Si₇Se₆₀", "family": "infrared chalcogenide glasses", "design": {"base": "Se", "second": "Ge", "second_percent": 22, "third": "As", "third_percent": 11, "fourth": "Si", "fourth_percent": 7}, "nominal_atomic_percent": {"As": 11.0, "Ge": 22.0, "Se": 60.0, "Si": 7.0}, "method": "One cell of this glass, which learned potentials quenched from the melt and DFT then relaxed. One cell's values scatter about the glass's. The melts were cooled under a load, which was chosen to bring six trial glasses near their measured densities. So fast a quench leaves more disorder than a real glass has, and the composition may really crystallise or unmix. VASP then calculated the cells in r²SCAN+rVV10 at one k-point, without spin. A cell counts as relaxed if no force is over 0.15 eV/Å. A learned potential proposes how the ions follow a strain or a field, and directions in which it slides are pinned. That can leave one cell's modulus a fifth too high. The moduli are Voigt's averages, an upper bound. Neighbours are counted within 0.4 Å of the sum of their covalent radii but not across four-membered rings, and their means are over the atoms. The mean bond length averages each kind of bond's median. The formation energy is from the elements' crystals and molecules, whose runs had their own cutoff and k-meshes, with no correction. The electrons' responses are plain r²SCAN's. The spectrum is of independent electrons on a finer mesh, with the empty bands raised by HSE06's shift. Tauc's line is fitted where α is 100,000 to 400,000 per cm. The index is at 1550 nm, from that spectrum alone. The index leaves out the defects' absorption, below the Tauc gap or under 0.25 eV in r²SCAN. A nearly gapless cell's index can be a fifth from the others'.", "check_against_measurements": {"summary": "Against measurements on chalcogenide films and glasses, this method's mean error, and its root-mean-square error in a change, were: density 3% low and 4% (32 cases, and 1 with no value); Young's modulus 14% low and 20% (32 cases); index 7% high and 11% (18 cases); dielectric constant κ 4% high and 24% (8 cases, and 2 with no value); Tauc gap 22% low and 29% (27 cases). Over amorphous materials of all sorts, they were 1% high and 2% for 50 bond lengths, and 1% high and 13% for 53 coordination numbers. Between like materials the Tauc gap did no better than predicting no change. There were too few cases to judge dielectric constant κ. No formation energy or thermal conductivity was compared.", "properties": {"density": {"bar": "met", "least_change_taken_as_resolved": "10%"}, "Young's modulus": {"bar": "missed, with an error in a change of 20%, against a bar of 13% and 44% for predicting no change", "least_change_taken_as_resolved": "22%"}, "refractive index": {"bar": "missed, with an error in a change of 11%, against a bar of 3.5% and 22% for predicting no change", "least_change_taken_as_resolved": "13%"}, "mean bond length": {"bar": "missed, with an error in a change of 2.7% among films, against a bar of 2% and 22% for predicting no change", "least_change_taken_as_resolved": "4%"}, "mean coordination number": {"bar": "missed, with an error in a change of 13% (15% among films), against a bar of 10% and 69% for predicting no change", "least_change_taken_as_resolved": "17%"}}, "failed": {"Tauc gap, between like materials": "an error in a change of 29%, against a bar of 9% and 24% for predicting no change"}}, "atoms_in_the_cell": {"As": 10, "Ge": 22, "Se": 59, "Si": 7}, "density_g_per_cm3": 4.116, "youngs_modulus_gpa": 18.172, "mean_coordination": 2.694, "mean_bond_length_angstrom": 2.384, "formation_energy_ev_per_atom": -0.193, "bulk_modulus_gpa": 13.235, "shear_modulus_gpa": 7.148, "failures": [], "structure_from_the_learned_potential": {"cubic_cell_side_angstrom": 14.104, "positions_angstrom": {"As": [[1.04, 7.965, 10.514], [7.671, 12.502, 1.447], [7.007, 12.677, 3.858], [13.51, 3.337, 3.051], [10.816, 6.14, 5.695], [4.345, 13.621, 0.914], [1.776, 4.32, 8.257], [13.339, 2.863, 0.643], [13.38, 9.901, 7.803], [6.589, 0.593, 0.916]], "Ge": [[11.607, 0.991, 11.83], [10.901, 11.177, 2.195], [9.953, 4.569, 1.38], [12.957, 5.946, 8.853], [1.51, 12.661, 6.271], [6.888, 4.375, 11.602], [4.597, 1.455, 11.43], [12.173, 5.317, 2.481], [3.571, 13.702, 4.272], [11.79, 8.808, 12.635], [4.154, 6.655, 3.548], [2.174, 1.178, 8.625], [8.569, 4.044, 4.916], [6.624, 1.043, 4.242], [10.477, 4.522, 11.038], [9.21, 13.263, 10.058], [6.092, 5.799, 0.79], [4.083, 6.958, 13.957], [8.572, 7.406, 12.98], [10.727, 10.964, 5.17], [6.376, 0.058, 12.652], [12.712, 12.195, 13.538]], "Se": [[10.4, 5.83, 13.132], [6.852, 3.796, 13.9], [7.219, 13.298, 8.745], [8.754, 6.335, 4.406], [1.249, 13.568, 4.068], [4.89, 12.319, 13.051], [5.475, 8.463, 4.23], [10.985, 2.429, 0.731], [13.478, 6.274, 0.67], [12.513, 11.712, 3.848], [13.59, 4.168, 7.43], [6.094, 6.972, 7.705], [7.712, 7.488, 1.091], [14.082, 0.168, 11.34], [4.82, 12.038, 2.982], [7.432, 10.108, 6.623], [8.097, 2.54, 3.106], [1.316, 11.995, 13.893], [1.01, 8.571, 12.941], [1.48, 2.835, 10.135], [2.751, 2.619, 6.837], [2.55, 10.911, 10.441], [2.98, 1.592, 13.297], [9.691, 12.899, 6.081], [6.773, 3.831, 6.434], [12.897, 10.93, 11.296], [0.025, 7.618, 7.543], [7.01, 6.725, 11.293], [0.034, 0.612, 1.062], [5.406, 4.818, 2.838], [9.395, 9.884, 3.488], [10.824, 3.698, 5.538], [12.42, 9.976, 0.751], [8.611, 3.132, 10.579], [12.416, 3.288, 11.236], [9.374, 9.538, 12.554], [2.952, 6.266, 5.533], [4.609, 9.192, 13.298], [9.833, 11.051, 9.405], [4.378, 1.673, 3.589], [1.685, 4.093, 2.794], [0.044, 5.851, 10.923], [3.88, 13.018, 6.5], [4.853, 3.694, 10.573], [2.581, 5.23, 13.296], [12.446, 6.971, 4.142], [0.405, 13.736, 8.034], [11.249, 9.303, 6.748], [6.116, 9.963, 10.251], [0.767, 10.404, 5.973], [3.946, 14.103, 9.689], [3.349, 7.236, 10.307], [9.958, 13.241, 1.515], [2.682, 7.588, 1.851], [6.925, 1.497, 6.563], [3.815, 9.592, 7.325], [10.86, 0.686, 9.463], [10.626, 6.17, 9.285], [8.648, 13.527, 12.328]], "Si": [[4.539, 7.756, 6.218], [1.459, 5.638, 1.153], [4.074, 9.25, 11.057], [8.525, 11.77, 7.699], [5.923, 9.228, 8.116], [1.126, 0.187, 13.22], [0.961, 10.627, 12.047]]}}, "structure_relaxed_by_dft": {"cubic_cell_side_angstrom": 14.27, "positions_angstrom": {"As": [[1.039, 8.105, 10.646], [7.58, 12.634, 1.439], [7.062, 12.803, 3.868], [13.648, 3.383, 3.056], [10.901, 6.093, 5.664], [4.381, 13.573, 0.513], [1.806, 4.341, 8.477], [13.432, 2.693, 0.705], [13.393, 10.0, 7.928], [6.586, 0.502, 0.641]], "Ge": [[11.748, 1.112, 12.093], [10.867, 11.431, 2.246], [10.06, 4.672, 1.406], [13.16, 6.037, 8.982], [1.54, 12.881, 6.55], [7.061, 4.541, 11.54], [4.928, 1.751, 11.571], [12.331, 5.365, 2.412], [3.644, 13.737, 4.421], [11.809, 9.059, 12.821], [4.276, 6.611, 3.516], [2.388, 1.195, 8.892], [8.633, 3.944, 4.825], [6.611, 0.992, 4.17], [10.726, 4.668, 11.244], [9.607, 13.27, 10.328], [6.084, 5.883, 0.613], [4.084, 7.105, 14.01], [8.677, 7.524, 13.119], [10.8, 11.148, 5.254], [6.835, 14.195, 12.448], [12.73, 12.505, 13.645]], "Se": [[10.551, 6.003, 13.317], [6.894, 3.92, 13.846], [7.58, 13.623, 9.088], [8.819, 6.263, 4.376], [1.303, 13.646, 4.28], [5.215, 12.349, 12.892], [5.643, 8.383, 4.202], [11.033, 2.504, 0.814], [13.667, 6.346, 0.641], [12.512, 11.999, 3.863], [13.762, 4.192, 7.634], [6.238, 7.219, 7.791], [7.727, 7.549, 1.033], [14.231, 0.24, 11.79], [4.846, 11.99, 3.333], [7.259, 10.623, 6.715], [8.097, 2.46, 3.009], [1.114, 12.013, 14.19], [0.929, 8.706, 13.048], [1.583, 2.859, 10.364], [2.837, 2.66, 7.074], [2.447, 11.15, 10.621], [3.011, 1.16, 13.779], [9.832, 13.067, 6.247], [6.888, 3.752, 6.411], [12.986, 11.13, 11.418], [14.229, 7.729, 7.637], [7.201, 6.905, 11.351], [13.95, 0.398, 1.307], [5.425, 4.783, 2.63], [9.445, 10.067, 3.575], [10.908, 3.647, 5.454], [12.352, 10.242, 0.766], [8.911, 3.242, 10.796], [12.652, 3.436, 11.51], [9.376, 9.719, 12.79], [3.179, 6.177, 5.556], [4.575, 9.434, 13.427], [9.986, 11.055, 9.437], [4.359, 1.545, 3.591], [1.665, 4.114, 2.752], [0.115, 5.936, 11.035], [3.901, 13.28, 6.742], [5.352, 3.794, 10.15], [2.571, 5.328, 13.425], [12.539, 6.965, 4.14], [0.542, 13.959, 8.368], [11.426, 9.338, 6.637], [6.002, 10.281, 10.25], [0.55, 10.722, 6.123], [4.192, 0.111, 9.894], [3.38, 7.465, 10.473], [9.845, 13.485, 1.672], [2.77, 7.606, 1.848], [6.955, 1.408, 6.5], [3.775, 9.621, 7.203], [11.277, 0.522, 9.731], [10.854, 6.322, 9.482], [9.171, 13.322, 12.623]], "Si": [[4.68, 7.788, 6.215], [1.482, 5.698, 1.141], [4.036, 9.525, 11.19], [8.63, 12.007, 7.891], [5.857, 9.473, 8.136], [1.021, 0.064, 13.74], [0.851, 10.794, 12.215]]}}, "run_times": ["melt and quench on a learned NEP in LAMMPS, and an anneal on PET-MAD-S 1.6, 6 runs (98 to 102 atoms): 1,086 to 1,148 s each on 4 vCPUs (AMD EPYC).", "r²SCAN+rVV10 relaxation in VASP, 6 runs (98 to 102 atoms): 274 to 1,405 s each on 16 vCPUs (AMD EPYC, Intel Xeon).", "r²SCAN response to a field in VASP, 4 runs (98 to 102 atoms): 2,066 to 3,154 s each on 16 vCPUs (AMD EPYC).", "r²SCAN+rVV10 force constants in VASP, 4 runs (98 to 102 atoms): 521 to 722 s each on 16 vCPUs (AMD EPYC).", "r²SCAN+rVV10 elastic constants in VASP, 6 runs (98 to 102 atoms): 720 to 1,209 s each on 16 vCPUs (AMD EPYC, Intel Xeon).", "HSE06 levels in VASP, 4 runs (98 to 102 atoms): 195 to 225 s each on 16 vCPUs (AMD EPYC).", "r²SCAN optical spectrum in VASP, 4 runs (98 to 102 atoms): 500 to 661 s each on 16 vCPUs (AMD EPYC)."]}